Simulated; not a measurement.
{"formula": "Hg2AsBr", "space_group": "Pmma", "property": "relaxed structure and formation energy", "method": {"name": "r²SCAN+rVV10", "program": "dft", "known_error": "On layered crystals in our tests, it missed measured formation enthalpies by 0.08 eV per atom and volumes by 1.9% on average. Its competing phases and elements may have used any of our builds. Put on one zero, their energies agreed within 0.13 meV per atom in nine of ten, but about one magnetic run in fifty ended in another state."}, "notes": ["A learned potential took the relaxation's first steps, and DFT finished it. No distortion of lower symmetry was looked for, except any that an order of spins or orbitals brings, so the crystal may be unstable against one.", "The values with spin–orbit coupling rest on a further run, with no atom moved. All the others leave it out.", "The hull is built from a list of measured and predicted phases of these elements, in the same method. Most of those were relaxed by a learned potential and then loosely by DFT, which in a few left the potential's cell as it was.", "A label such as Hg1 counts that element's sites, in the structure's order.", "Our list of phases has no other structure of this formula, so none was compared.", "Without spin–orbit coupling, a narrow gap in r²SCAN+rVV10 of a compound of Sb, Te, Hg or Tl can be too wide as well as too narrow."], "caution": "Some of these results are doubtful; see the notes after them.", "structure": {"cell": {"a": 7.231, "b": 4.727, "c": 6.988}, "sites": [["Hg", "2a", 0, 0, 0], ["Hg", "2f", 0.25, 0.5, 0.3814], ["As", "2e", 0.25, 0, 0.2486], ["Br", "2f", 0.25, 0.5, 0.7755]], "relaxed_in": "r²SCAN+rVV10", "before_relaxation": {"source": "a calculated one from the Alexandria database", "space_group": "Pmma", "cell": {"a": 7.66, "b": 4.755, "c": 7.28}, "sites": [["Hg", "2a", 0, 0, 0], ["Hg", "2f", 0.25, 0.5, 0.3764], ["As", "2e", 0.25, 0, 0.2311], ["Br", "2f", 0.25, 0.5, 0.7532]]}}, "values": {"formation_energy_eV_per_atom": -0.245, "energy_above_hull_meV_per_atom": 26, "cohesive_energy_eV_per_atom": 1.75, "band_gap_eV": 0.63, "gap_is_direct": true, "least_direct_gap_eV": 0.63, "density_g_per_cm3": 7.73, "volume_Å3_per_atom": 29.86, "magnetic_order": "none", "formation_energy_with_spin_orbit_eV_per_atom": -0.253, "band_gap_with_spin_orbit_eV": 0.69, "least_direct_gap_with_spin_orbit_eV": 0.69, "dimensions_of_bonding": 2, "is_polar": false, "nearest_neighbours_Å": {"Hg–As": 2.51, "Hg–Br": 2.75}, "neighbours": {"Hg1": "2 As at 2.51 Å (180° apart) and 4 Br at 3.36 Å", "Hg2": "2 As at 2.54 Å and 1 Br at 2.75 Å [HgAs₂Br trigonal plane]", "As": "4 Hg (2 at 2.51 and 2 at 2.54 Å)", "Br": "5 Hg (1 at 2.75 and 4 at 3.36 Å)"}, "shortest_distances_of_other_pairs_Å": {"Hg–Hg": 3.62}, "lowest_mixture_of_other_formulas": [{"formula": "Hg15As8Br12", "space_group": "P2_1/c", "share_of_atoms": 0.625, "formation_energy_eV_per_atom": -0.362, "structure_is_by_analogy": true}, {"formula": "Hg2As3Br", "space_group": "C2/c", "share_of_atoms": 0.214, "formation_energy_eV_per_atom": -0.208, "structure_is_from": "the Materials Project"}, {"formula": "Hg", "share_of_atoms": 0.161}], "energy_above_that_mixture_meV_per_atom": 26}, "notes_on_the_results": {"notes": ["With a gap as narrow as this crystal's, r²SCAN+rVV10 can put the wrong valley lowest, as it does in Ge.", "Through its 2 As and 4 Br, Hg1 shares faces with 2 Hg, edges with 2 Hg, and corners with 12 Hg (Hg–As/Br–Hg 105 to 124°). Through its 2 As and 1 Br, Hg2 shares corners with 10 Hg (Hg–As/Br–Hg 105 to 137°).", "The strongest bonds, judged by their lengths, form layers, and the shortest contact between those is Hg–Br at 3.36 Å. The longer bonds between the layers would make it count as three-dimensional if all were about 0.1 Å shorter, so calling it layered says little about how firmly the layers hold.", "The formation energy is relative to solid Hg, grey As and solid Br₂.", "The relaxed crystal is itself among the listed phases, one from Alexandria.", "No moments survive from a start with parallel spins.", "The band gap is direct, at Γ."]}, "run_times": {"relaxation_and_ground_state": ["The learned potential PET-MAD, first guess at the structure, which DFT may not use (8 atoms): 13 s on 4 vCPUs (AMD EPYC).", "r²SCAN+rVV10 single point, 3 runs (8 atoms): from 9 s (54 k-points) to 17 s (192 k-points) on 4 vCPUs (Intel Xeon), summing to 40 s.", "r²SCAN+rVV10 relaxation, 2 runs (8 atoms): 16 s (72 k-points, 8 steps) and 18 s (160 k-points, 2 steps) on 4 vCPUs.", "r²SCAN+rVV10 single point with band energies (8 atoms, 90 k-points, bands at 116 k-points): 14 s on 16 vCPUs (Intel Xeon).", "r²SCAN+rVV10 single point with band energies (8 atoms, 90 k-points, bands at 4 k-points): 12 s on 4 vCPUs (Intel Xeon).", "r²SCAN+rVV10+SOC single point with band energies (8 atoms, 54 k-points, bands at 13 k-points): 8 s on 16 vCPUs (Intel Xeon).", "Together these used 12 vCPU-minutes."]}}